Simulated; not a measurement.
{"formula": "Mn5Co3", "space_group": "Cmmm", "property": "surface energy and work function", "of": {"face": "(0 0 1)", "terminations": ["Mn2Co2, with Mn3Co at 2.04 Å beneath it as cut", "Mn3Co, with Mn2Co2 at 2.04 Å beneath it as cut"]}, "method": {"name": "r²SCAN on a slab", "program": "dft", "known_error": "In our r²SCAN tests on four faces of Fe and Ni, work functions were 0.25 to 1.0 eV too low, and Fe's mean surface energy matched measurement; other magnets' are untested."}, "notes": ["The slab was started in the crystal's magnetic order, and no other was tried at the face.", "The surface stress is rough: in our test on one face of a metal, it went from 0.8 to 1.9 N/m with the mesh and the thickness.", "The moments are sizes, for each element's outermost atoms, however deep those lie. Each is within a sphere whose radius is about 0.4 of its atom's shortest bond, so a change in that bond at the face changes the value by that alone.", "The cut breaks 33.4 Mn–Co (2.47 to 2.87 Å), 25.0 Mn–Mn (2.56 to 2.89 Å) and 8.3 Co–Co (2.91 Å) bonds per nm², for the two new faces together.", "The slab's two sides differ, so its energy and stress are their means, and any pair of numbers is in the order of the terminations.", "The slab is bare and stoichiometric. A learned potential (PET-OMat) chose its cut and starting positions, from which r²SCAN relaxed it, with its middle held. A reconstruction may have been missed, and no other thickness was tried.", "The remaining notes are on the crystal's structure and ground state.", "r²SCAN puts the magnetic metals Cr, Fe and Co too low in energy beside many of their compounds, so one that has been made can seem unstable, most of all where that element is among its competing phases.", "r²SCAN can give a metal moments that are too large, or that the real one lacks, and can choose the wrong order.", "r²SCAN's large moments on Mn made several metals' volumes over 5% too large in our tests."], "caution": "The crystal's structure or ground state is in some doubt; see the notes after the results.", "values": {"mean_surface_energy_J_per_m2": 2.28, "work_function_eV": [4.53, 4.66], "mean_tensile_surface_stress_averaged_over_directions_N_per_m": -0.1, "outer_atoms_move_out_from_slab_middle_A": [{"Mn": 0.02, "Co": -0.04}, {"Mn": {"least": -0.07, "greatest": 0.04}, "Co": 0.07}], "moment_within_spheres_of_topmost_atoms_μB": [{"Mn": 3.66, "Co": 1.72}, {"Mn": 3.68, "Co": 1.85}], "their_moment_within_spheres_in_the_crystal_μB": [{"Mn": 3.28, "Co": 1.53}, {"Mn": 3.33, "Co": 1.64}]}, "structure": {"cell": {"a": 8.179, "b": 5.862, "c": 4.084}, "sites": [["Mn", "2a", 0, 0, 0], ["Mn", "4e", 0.25, 0.25, 0], ["Mn", "4j", 0, 0.2642, 0.5], ["Co", "2b", 0.5, 0, 0], ["Co", "4h", 0.2458, 0, 0.5]], "relaxed_in": "r²SCAN", "starting_structure": "a calculated one from the Alexandria database", "slab": {"atoms": 24, "thickness_A": 12.3, "surface_cell": {"a": 5.03, "b": 5.03, "gamma": 71.3}}}, "ground_state": {"method": "r²SCAN", "program": "dft", "energy_above_hull_meV_per_atom": 53, "magnetic_order": "ferrimagnetic"}, "notes_on_the_results": {"notes": ["The remaining notes are on the crystal's structure and ground state.", "The crystal's relaxation moved far from the starting structure."]}, "run_times": {"this_property": ["The learned potential PET-OMat, first guess at the structure, which DFT may not use (8 atoms): 10 s on 4 vCPUs (Intel Xeon).", "The learned potential PET-OMat, screening and relaxations of candidate slabs, 3 runs (at most 96 atoms): from 23 s (1 face) to 2.7 min (12 faces) on 16 vCPUs (AMD EPYC), summing to 4.0 min.", "r²SCAN relaxation in a fixed cell, 2 runs (24 atoms, spin-polarised, cell with vacuum, 6 steps): 2.4 min (63 k-points) and 4.4 min (64 k-points) on 4 vCPUs.", "r²SCAN relaxation in a fixed cell, 2 runs (spin-polarised, cell with vacuum): 89 s (24 atoms, 72 k-points, 5 steps) and 2.9 min (48 atoms, 40 k-points, 6 steps) on 16 vCPUs.", "r²SCAN single point, 2 runs (24 atoms, spin-polarised, cell with vacuum): 2.9 min (121 k-points) and 5.4 min (140 k-points) on 4 vCPUs.", "r²SCAN single point, 2 runs (spin-polarised): 57 s (8 atoms, 2,156 k-points) and 2.8 min (24 atoms, 154 k-points, cell with vacuum) on 16 vCPUs (Intel Xeon).", "r²SCAN single point (48 atoms, 77 k-points, spin-polarised, cell with vacuum): 7 s on one H100 GPU.", "r²SCAN single point, 2 runs (spin-polarised): 25 s (8 atoms, 2,240 k-points) and 44 s (16 atoms, 1,078 k-points) on 16 vCPUs (AMD EPYC).", "r²SCAN single point (8 atoms, 1,936 k-points, spin-polarised): 49 s on 4 vCPUs (Intel Xeon 6975P-C).", "Together these used 4.6 vCPU-hours and 7 s of an H100.", "These runs were for 4 cuts of its faces together."]}}